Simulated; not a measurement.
{"formula": "Sr3TiMoO7", "space_group": "Imm2", "property": "altermagnetism and spin splitting", "method": {"name": "r²SCAN+U (U = 1.4 eV on Ti and 2.7 eV on Mo)", "program": "dft", "known_error": "Its classing of a given order agreed with a second analysis for all 137 antiferromagnets in our tests, so it is as sure as the calculated order and structure."}, "notes": ["These values belong to the calculated collinear order, which may well not be the real one, and another order would have others.", "The remaining notes are on the crystal's structure and ground state.", "r²SCAN+U can choose the wrong magnetic order, or give one to a crystal that really has none.", "With a U, an order of the d orbitals can distort a crystal far more than it really does."], "caution": "The crystal's structure or ground state is in some doubt; see the notes after the results.", "values": {"is_altermagnet": false, "largest_spin_moment_within_a_sphere_μB": 1.0}, "structure": {"cell": {"a": 3.901, "b": 3.976, "c": 20.624}, "sites": [["Sr", "2a", 0, 0, 0], ["Sr", "2a", 0, 0, 0.1798], ["Sr", "2a", 0, 0, 0.3717], ["Ti", "2a", 0, 0, 0.5855], ["Mo", "2a", 0, 0, 0.7812], ["O", "2a", 0, 0, 0.491], ["O", "2a", 0, 0, 0.6808], ["O", "2a", 0, 0, 0.8819], ["O", "2b", 0, 0.5, 0.0873], ["O", "2b", 0, 0.5, 0.2807], ["O", "2b", 0, 0.5, 0.5868], ["O", "2b", 0, 0.5, 0.7806]], "relaxed_in": "r²SCAN+U (U = 1.4 eV on Ti and 2.7 eV on Mo)", "starting_structure": "a guess, made by putting other elements into another crystal's structure, and relaxing or resizing it with learned potentials"}, "ground_state": {"method": "r²SCAN+U", "program": "dft", "energy_above_hull_meV_per_atom": 12, "magnetic_order": "antiferromagnetic", "kind_of_order_is_decided_in_this_method": false}, "notes_on_the_results": {"notes": ["In the calculated order, spins are parallel out to 3.90 Å, and opposed in all of the Mo–Mo pairs at 3.98 Å and in all at 5.57 Å. The real crystal's pattern can be another.", "It isn't an altermagnet, since a translation takes one spin's atoms to the other's, which makes the two spins' bands the same at every k-point. None of the orders that were searched is one.", "The remaining notes are on the crystal's structure and ground state.", "The crystal's structure is within 0.1 Å of space group I4mm.", "The crystal's relaxation began in space group I4mm with 12 atoms in the primitive cell, and didn't keep that symmetry.", "The magnetic order is undecided, since the states that were compared may fill their orbitals differently.", "The crystal comes out as a metal with its U, which suits insulators: a U favours moments, and an order of charges or orbitals that would open a gap can be missed."]}}